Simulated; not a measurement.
{"formula": "EuSbO2Cl", "space_group": "Cmcm", "property": "magnetic ordering temperature, exchange couplings and magnons", "method": {"name": "r²SCAN+U (U = 5.4 eV on Eu) linear response, with a classical Monte Carlo", "program": "The DFT code and UppASD 6.0.2", "known_error": "It gave 0.5 to 2.9 times the measured one, and came within a quarter for none."}, "notes": ["These values belong to the calculated collinear order, which may well not be the real one, and another order would have others.", "The spins are turned slightly, with all the electrons free to relax, and the energy is mapped on E = −Σ J e·e over pairs of unit vectors, so a positive J favours parallel spins.", "The Curie–Weiss temperature is much rougher than an ordering temperature, and can have the wrong sign where couplings compete.", "A coupling's neighbours are the number of such pairs that an atom of its first site has, on average.", "With the same couplings, quantum spins S would have mean-field and Curie–Weiss temperatures (S + 1)/S times as large as these classical ones.", "The model leaves out the spins' dipolar energy, which matters where they order at a few kelvin.", "With a U the couplings and magnons may still be too strong. Classical spins order too low, which can hide that in the temperature.", "The values leave out spin–orbit coupling.", "The remaining notes are on the crystal's structure and ground state.", "r²SCAN can make the volume of a compound of divalent Eu 5% too small.", "r²SCAN puts europium's filled 4f states too high, so the real gap may be much wider than r²SCAN's.", "With spin–orbit coupling a gap in r²SCAN is usually too narrow, so it needn't be nearer the real one than the gap without.", "r²SCAN can choose the wrong magnetic order, or give one to a crystal that really has none."], "caution": "Some of these results are doubtful; see the notes after them.", "structure": {"cell": {"a": 5.646, "b": 11.964, "c": 5.442}, "sites": [["Eu", "4c", 0, 0.1225, 0.25], ["Sb", "4c", 0, 0.4223, 0.25], ["O", "8e", 0.2739, 0, 0], ["Cl", "4c", 0, 0.7565, 0.25]], "relaxed_in": "r²SCAN", "starting_structure": "a calculated one, made by putting other elements into a structure from the Materials Project or the Crystallography Open Database and relaxing it with the learned potential PET-OMat"}, "values": {"curie_temperature_K": 1.6, "mean_field_temperature_K": 2.0, "curie_weiss_temperature_K": 2.0, "model_keeps_the_order": true, "magnon_bandwidth_meV": 0.25, "mean_spins_with_what_they_induce_μB": {"Eu": 7.0}, "chief_couplings": [{"pair": "Eu–Eu", "distance_Å": 4.0, "neighbours": 2, "J_meV": 0.03}, {"pair": "Eu–Eu", "distance_Å": 4.97, "neighbours": 4, "J_meV": -0.01}, {"pair": "Eu–Eu", "distance_Å": 5.44, "neighbours": 2, "J_meV": 0.1}, {"pair": "Eu–Eu", "distance_Å": 5.65, "neighbours": 2, "J_meV": 0.06}, {"pair": "Eu–Eu", "distance_Å": 6.61, "neighbours": 4, "J_meV": 0.04}]}, "ground_state": {"method": "r²SCAN", "program": "dft", "energy_above_hull_meV_per_atom": 8, "magnetic_order": "ferromagnetic", "kind_of_order_is_decided_in_this_method": false}, "notes_on_the_results": {"notes": ["Europium's couplings are weak, so they can be sensitive to the PAW data, to the U, and to the orbitals on which that acts, which here are orthogonalised pseudo-atomic ones.", "In this calculation it is an insulator.", "All of one atom's couplings add up to: Eu +0.53 meV. The model fades them out between 7 and 14 Å, and each sum is of the faded ones, though the chief couplings are given whole.", "In the model this order is stable against every small turn, so no spiral, canting or other order lies lower.", "The order's stiffness depends on distant couplings, which fade out of the model between 7 and 14 Å, so the Monte Carlo's figure is rough.", "The magnons are from linear spin-wave theory without anisotropy, and the long waves depend too much on distant couplings to be settled.", "The response is on a k-mesh of 90 points, with a smearing of 0.05 eV.", "The remaining notes are on the crystal's structure and ground state.", "Going by its formulas, the lowest mixture of competing phases holds more trivalent Eu than the crystal does. r²SCAN binds that ion too weakly, and so puts the crystal too low against that mixture.", "The magnetic order is undecided, since the lowest states are too close to rank with confidence."]}, "run_times": {"this_property": ["r²SCAN+U single point (10 atoms, 96 k-points, spin-polarised, light settings): 11 s on 4 vCPUs (Intel Xeon).", "r²SCAN+U single point with exchange couplings (10 atoms, 90 k-points, spin-polarised): 3.4 min on 4 vCPUs (Intel Xeon).", "UppASD, classical Heisenberg Monte Carlo temperature scan with the model's ground state and spin waves (2 spins and 120 couplings per cell, supercells of some thousands of spins): 77 s on 2 vCPUs (Intel Xeon).", "Together these used 17 vCPU-minutes."]}}